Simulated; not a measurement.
{"formula": "Be2SeS", "space_group": "I-42d", "property": "point defect", "of": {"defect": "Be vacancy"}, "method": {"name": "r²SCAN supercell at one k-point, searched from several starting structures in PBEsol, corrected for its size, and set against HSE06's band edges", "program": "VASP 6.6.1, with our DFT code for the band edges and the permittivity, and pydefect 0.10.1 for the correction", "known_error": "This sort of defect wasn't checked systematically, but donors' levels deeper than 0.1 eV were 0.4 eV from measured ones on average, and anion vacancies' 0.6 eV, and localised holes were up to 0.8 eV too deep; formation energies were 0.5 eV off for Schottky and Frenkel pairs, nearly all in halides, and a like calculation of neutral oxygen vacancies was 0.8 eV off."}, "notes": ["At a charge of 0 or above, the vacancy's holes can bond the anions around it in many ways. So further starting structures brought those anions together, or moved one towards the empty site. The most promising new structures, if any, were also relaxed in r²SCAN, and count where it finds them clearly lower. A still lower one isn't ruled out.", "The remaining notes are on the crystal's structure and ground state.", "The gap in r²SCAN is typically 20 to 30% too narrow, by our tests."], "caution": "Some of these results are doubtful; see the notes after them.", "values": {"host_band_gap_eV": 3.7, "stable_charges": [0, -1, -2], "further_charges_may_be_stable": true, "transition_levels": [{"charges": "0/-1", "above_valence_band_eV": null, "below_conduction_band_eV": null}, {"charges": "-1/-2", "above_valence_band_eV": 1.78, "below_conduction_band_eV": 1.92, "kind": "hole localised at the defect"}], "formation_energy_with_fermi_level_at_valence_band_top_eV": {"0": null, "-1": 3.21, "-2": 4.99}, "formation_energy_with_fermi_level_in_mid_gap_eV": 1.3, "growth_for_these_energies": {"favours_the_defect": "most", "chemical_potentials_from_elements_at_0_K_eV": {"Be": -1.88}, "in_equilibrium_with": ["the phases into which the crystal would decompose, in its place", "elemental Se", "solid BeSe from the Materials Project"]}, "opposite_growth": {"chemical_potentials_from_elements_at_0_K_eV": {"Be": 0.0}, "in_equilibrium_with": ["the phases into which the crystal would decompose, in its place", "elemental Be"], "adds_to_formation_energy_eV": 1.88}, "unpaired_electrons": {"-1": 1, "-2": 0}, "capture_of_a_carrier": {"charge_before": -1, "captures": "electron", "zero_phonon_line_eV": 1.92, "relaxation_energy_eV": 0.32, "mean_phonon_energy_meV": 59, "huang_rhys_factor": 5.4, "classical_barrier_to_nonradiative_capture_eV": 2.01, "emission_peak_if_radiative_eV": 1.6, "emission_width_at_300_K_eV": 0.36}}, "structure": {"cell": {"a": 5.015, "c": 10.022}, "sites": [["Be", "8d", 0.268, 0.25, 0.125], ["Se", "4a", 0, 0, 0], ["S", "4b", 0, 0, 0.5]], "relaxed_in": "r²SCAN", "starting_structure": "a calculated one from the Alexandria database"}, "ground_state": {"method": "r²SCAN", "program": "our DFT code", "energy_above_hull_meV_per_atom": 10, "magnetic_order": "none"}, "notes_on_the_results": {"notes": ["Charges from +4 to −2 were calculated, in a supercell of 64 atoms whose images lie 10.0 Å apart. There, at one mean-value k-point, away from Γ, VASP relaxed 34 defect structures with PBEsol, and then, with r²SCAN, the best at each charge that the defect held. A relaxation stops, often at its first step in the second functional, once it is predicted to gain under 4 meV more in the first or 8 meV in the second, and that gain is counted. One that runs out of steps may have up to 50 meV left. The size correction (after Kumagai and Oba) uses a static permittivity of 7.3.", "Aligned by the mean electrostatic potential, HSE06's valence-band top lies 0.38 eV below r²SCAN's, and its conduction-band bottom 0.04 eV above r²SCAN's, whose gap is 3.27 eV with the supercell's settings. Unless it is said below, a deep level stays put while those edges move, so its depth changes by that edge's shift.", "The level (0/−1) isn't given: a further hole may well be held like the one before it, but this method can't show how deeply. At the level (−1/−2) the hole is localised on a single Se (one with 3 Be neighbours). Its energy is taken from the orbital that it empties, in the distorted cell with that orbital filled, since r²SCAN would spread it out, and moves with the valence-band top from r²SCAN to HSE06. It isn't known whether the defect can turn positive.", "At a charge of −2, its 2 nearest S (at first 2.12 Å away) move about 0.05 Å outwards, and its 2 nearest Se (at first 2.22 Å away) move by under 0.05 Å on average. At a charge of −1 the defect has the localised hole. 51% of its orbital is on one Se, with 19% on another Se nearby. The first Se's 3 bonds to Be, of 2.16 Å, lengthen by between 0.05 and 0.10 Å.", "These energies put the crystal 10 meV per atom above its competing phases of other formulas, which is within the functional's error, so it is taken as level with them, which narrows the chemical potentials' range or fixes them.", "At a charge of −1 the defect can capture an electron from the conduction-band bottom, which frees 1.92 eV. The atoms then move, by 1.4 amu^½ Å in mass-weighted distance, and give 0.32 eV to phonons, so the emission peaks at 1.60 eV. Of that relaxation, 0.09 eV is the correction for the cell's size, mostly for the ions' polarisation beyond it. The motion and its forces are only those within the cell. By the forces that set off that motion, the phonons' mean energy is 59 meV, and so the Huang–Rhys factor is 5.4. That makes the band 0.32 eV wide at half its height in the cold, and 0.36 eV at 300 K. The two states' parabolas cross 2.0 eV up, which is the classical barrier to capture without light. Any error in HSE06's gap passes into these energies. Stiff modes rule the phonons' mean energy, so the Huang–Rhys factor is a lower bound. In our tests in GaN, this method's emission peaks were 0.15 to 0.9 eV too low.", "These further numbers aren't settled. States at a charge of +2 and 0 aren't counted, since this method can't put a further, loosely held hole on the same footing as the trapped first one. If they are counted, then by r²SCAN's own states, at +4, +3, +2, +1, 0, −1 and −2, without the trapped one, (+2/0) lies 0.27 eV above the valence-band top, and (0/−1) lies 0.81 eV above the valence-band top.", "These numbers aren't settled, and are only for information. With the Fermi level at the valence-band top, the formation energy came out at 3.07 eV or less at a charge of 0. A bound isn't a run's energy, but that of the next charge with a weakly bound carrier added.", "With the Fermi level less than 1.20 eV below the conduction-band bottom its energy is below zero, so it would form until it had pushed the Fermi level back.", "HSE06 often makes so wide a gap too narrow, by a few tenths of an eV or, in the widest, by over 2 eV, so levels may lie further from one edge or both than is given, and one just inside the true gap may be missed. The edges' error also passes into the formation energies of charged states, and of those with a shallow or localised carrier."]}, "run_times": {"this_property": ["Our DFT code, r²SCAN single point (8 atoms, 75 k-points): 5 s on 4 vCPUs (Intel Xeon).", "Our DFT code, HSE06 single point with band energies (8 atoms, 75 k-points, bands at 1 k-point): 10 s on 16 vCPUs (AMD EPYC).", "Our DFT code, r²SCAN single point with band energies (8 atoms, 147 k-points, bands at 4 k-points): 6 s on 4 vCPUs (Intel Xeon).", "Our DFT code, r²SCAN DFPT Γ-point phonons, permittivity and Born charges with their ground state (8 atoms, 75 k-points, further k-points of its own for the field's response): 25 s on 4 vCPUs (AMD EPYC).", "pydefect, finite-size charge corrections, 38 runs: 2 to 4 s each on 4 vCPUs, summing to 87 s.", "Its runs, timed or not, include those on the perfect crystal, and any on an element, but not those behind its hull of competing phases."]}}